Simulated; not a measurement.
{"formula": "IrPt2Zn6", "space_group": "C2/m", "property": "relaxed structure and formation energy", "method": {"name": "r²SCAN", "program": "our DFT code", "known_error": "On alloys and other crystals with few anions or none in our tests, it missed measured formation enthalpies by 0.05 eV per atom and volumes by 1.5% on average. Its competing phases and elements may have used any of our builds. Put on one zero, their energies agreed within 0.13 meV per atom in nine of ten, but about one magnetic run in fifty ended in another state."}, "notes": ["A learned potential took the relaxation's first steps, and DFT finished it. No distortion of lower symmetry was looked for, except any that an order of spins or orbitals brings, so the crystal may be unstable against one.", "The values with spin–orbit coupling rest on a further run, with no atom moved. All the others leave it out. In our tests on six compounds, our DFT code and VASP differed by 0.01 eV per atom on average in the coupling's effect on the formation energy.", "The hull is built from a list of measured and predicted phases of these elements, in the same method. Most of those were relaxed by a learned potential and then loosely by DFT, which in a few left the potential's cell as it was.", "In our tests the cohesive energies of 22 transition metals missed by 0.4 eV per atom on average, and a compound carries its elements' errors in proportion.", "The states at the Fermi level are averaged over about 0.1 eV.", "A label such as Zn1 counts that element's sites, in the structure's order.", "The formation energy is relative to fcc Ir, fcc Pt and hcp Zn.", "Our list of phases has no other structure of this formula, so none was compared."], "values": {"formation_energy_eV_per_atom": -0.369, "energy_above_hull_meV_per_atom": 76, "cohesive_energy_eV_per_atom": 3.4, "band_gap_eV": 0.0, "states_at_fermi_level_per_eV_per_atom": 0.23, "unenhanced_sommerfeld_coefficient_mJ_per_K2_per_mol_of_atoms": 0.54, "density_g_per_cm3": 12.81, "volume_Å3_per_atom": 14.04, "magnetic_order": "none", "formation_energy_with_spin_orbit_eV_per_atom": -0.351, "band_gap_with_spin_orbit_eV": 0.0, "states_at_fermi_level_with_spin_orbit_per_eV_per_atom": 0.24, "dimensions_of_bonding": 3, "is_polar": false, "nearest_neighbours_Å": {"Pt–Zn": 2.57, "Ir–Zn": 2.6, "Zn–Zn": 2.63}, "neighbours": {"Ir": "8 Zn (4 at 2.60, 2 at 2.61 and 2 at 2.66 Å) and 4 Pt at 2.92 Å [cuboctahedron]", "Pt": "10 Zn at 2.57 to 2.76 Å and 2 Ir at 2.92 Å [cuboctahedron]", "Zn1": "3 Pt (1 at 2.57 and 2 at 2.61 Å), 1 Ir at 2.61 Å and 8 Zn at 2.63 to 2.89 Å [cuboctahedron]", "Zn2": "9 Zn at 2.63 to 2.89 Å and 3 Pt (1 at 2.65 and 2 at 2.71 Å) [cuboctahedron]", "Zn3": "3 Ir (2 at 2.60 and 1 at 2.66 Å), 4 Pt (3 at 2.70 and 1 at 2.76 Å) and 5 Zn (3 at 2.74 and 2 at 2.83 Å) [cuboctahedron]"}, "shortest_distances_of_other_pairs_Å": {"Ir–Ir": 3.96, "Pt–Pt": 3.96}, "lowest_mixture_of_other_formulas": [{"formula": "PtZn2", "space_group": "Cmcm", "share_of_atoms": 0.375, "formation_energy_eV_per_atom": -0.512, "structure_is_from": "Alexandria"}, {"formula": "Ir4Zn9", "space_group": "I4/mmm", "share_of_atoms": 0.361, "formation_energy_eV_per_atom": -0.305, "structure_is_from": "our own calculations"}, {"formula": "Pt7Zn12", "space_group": "Pbam", "share_of_atoms": 0.264, "formation_energy_eV_per_atom": -0.542, "structure_is_from": "the Materials Project"}], "energy_above_that_mixture_meV_per_atom": 76}, "structure": {"cell": {"a": 8.055, "b": 3.959, "c": 8.089, "beta": 101.63}, "sites": [["Ir", "2a", 0, 0, 0], ["Pt", "4i", 0.3221, 0, 0.7638], ["Zn", "4i", 0.0032, 0, 0.3231], ["Zn", "4i", 0.3327, 0, 0.4383], ["Zn", "4i", 0.335, 0, 0.1]], "relaxed_in": "r²SCAN", "before_relaxation": {"source": "a calculated one from the Alexandria database", "space_group": "C2/m", "cell": {"a": 8.178, "b": 3.997, "c": 8.225, "beta": 102.43}, "sites": [["Ir", "2a", 0, 0, 0], ["Pt", "4i", 0.323, 0, 0.7635], ["Zn", "4i", 0.0018, 0, 0.3206], ["Zn", "4i", 0.3322, 0, 0.4383], ["Zn", "4i", 0.335, 0, 0.0994]]}}, "notes_on_the_results": {"notes": ["No lower state came from starting with parallel or opposed spins."]}, "run_times": {"relaxation_and_ground_state": ["The learned potential PET-MAD, first guess at the structure, which DFT may not use (9 atoms): 9 s on 4 vCPUs (AMD EPYC).", "Our DFT code, r²SCAN single point, 5 runs (9 atoms): from 11 s (288 k-points, light settings) to 27 s (300 k-points, light settings) on 4 vCPUs (Intel Xeon), summing to 96 s.", "Our DFT code, r²SCAN single point, 9 runs: from 10 s (9 atoms, 288 k-points, spin-polarised, light settings) to 25 s (18 atoms, 150 k-points, spin-polarised, light settings) on 16 vCPUs, summing to 2.5 min.", "Our DFT code, r²SCAN relaxation (9 atoms, 300 k-points, 6 steps): 11 s on 16 vCPUs (Intel Xeon).", "Our DFT code, r²SCAN single point with band energies (9 atoms, 384 k-points, bands at 454 k-points): 10 s on 16 vCPUs (Intel Xeon).", "Our DFT code, r²SCAN single point with density of states (9 atoms, 192 k-points, 1,536-point k-mesh for the density of states): 11 s on 16 vCPUs (Intel Xeon).", "Our DFT code, r²SCAN+SOC single point with density of states (9 atoms, 192 k-points, 1,536-point k-mesh for the density of states): 55 s on 16 vCPUs (Intel Xeon).", "Together these used 71 vCPU-minutes."]}}